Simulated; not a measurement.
{"formula": "LaNi4Cu", "space_group": "P-6m2", "property": "magnetic moments under pressure", "method": {"name": "r²SCAN, from cells of slightly less and more volume with the shape and atoms relaxed, at 0 K", "program": "dft", "known_error": "In our tests of r²SCAN on three strongly magnetic metals, the net moment's fall with pressure was within 12% of the measured one in two of them, but three times too small in YFe₂, and in 29 crystals whose d ln m/d ln V was 1 or more, another meta-GGA found no magnetic order in half, and typically differed by a factor of two in the rest."}, "caution": "The crystal's structure or ground state is in some doubt; see the notes after the results.", "structure": {"cell": {"a": 5.003, "c": 3.935}, "sites": [["La", "1a", 0, 0, 0], ["Ni", "1c", "1/3", "2/3", 0], ["Ni", "3k", 0.4993, 0.5007, 0.5], ["Cu", "1e", "2/3", "1/3", 0]], "relaxed_in": "r²SCAN", "starting_structure": "a calculated one from the Materials Project"}, "values": {"log_moment_slope_with_log_volume": 2.28, "hydrostatic_bulk_modulus_GPa": 140}, "ground_state": {"method": "r²SCAN", "program": "dft", "energy_above_hull_meV_per_atom": 2, "magnetic_order": "ferromagnetic"}, "notes_on_the_results": {"notes": ["With 2% less and more volume (steps of 0.02 in ln V), and the shape and atoms relaxed, in the same magnetic order, the pressure changes by +2.92 and −2.66 GPa, which is a bulk modulus of 140 GPa. Each 1% of volume changes a by 0.36% and c by 0.27%.", "The integral of the spin density's size, which is 0.29 μB per atom, changes by −4.46% when squeezed and by +4.67% when stretched, so d ln m/d ln V is 2.28. The net moment changes by −0.042 and +0.045 μB per formula unit.", "The remaining notes are on the crystal's structure and ground state.", "DFT often gives a metal weak moments that the real one lacks, so this one's may not be real."]}, "run_times": {"this_property": ["r²SCAN relaxation in a fixed cell, 5 runs (6 atoms, 1,300 k-points, spin-polarised): from 14 s to 21 s (both of those: 3 steps) on 16 vCPUs (AMD EPYC), summing to 84 s."]}}